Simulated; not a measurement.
{"formula": "ScVO4", "space_group": "I4_1/amd", "property": "electronic permittivity and Born charges", "method": {"name": "HSE06 perturbation theory, with the ions held, on the structure from r²SCAN", "program": "dft", "known_error": "In our tests of HSE06 on 19 crystals without moments, the electronic permittivity was typically 2% from the measured one, and at worst 35% too low."}, "notes": ["The indices and the reflectance, at normal incidence, hold well below the gap and above the vibrations, and the polarisability is by Clausius and Mossotti's relation. A single permittivity is a mean over directions, and the single index and the reflectance follow from the mean electronic permittivity. The principal indices are listed lowest first, and the birefringence is their spread.", "Tensors have x along a and y in the plane of a and b, and a Born tensor is that of the atom at its site's listed position, with a row for each direction of the field.", "The structure's stability wasn't tested in HSE06.", "The remaining notes are on the crystal's structure and ground state.", "In our tests on thirteen oxides of pentavalent V, the gap in r²SCAN was from 13% narrower than the measured one to 30% wider, and more often wider."], "values": {"electronic_permittivity": 4.31, "refractive_index": 2.08, "principal_refractive_indices": [2.017, 2.017, 2.188], "birefringence": 0.171, "reflectance_below_the_gap": 0.122, "electronic_polarisability_Å3_per_formula_unit": 8.8, "electronic_permittivity_tensor": [[4.07, 0, 0], [0, 4.07, 0], [0, 0, 4.79]], "born_charges_e": [{"site": "Sc", "mean": 4.55, "tensor": [[4.47, 0, 0], [0, 4.47, 0], [0, 0, 4.71]]}, {"site": "V", "mean": 4.24, "tensor": [[3.81, 0, 0], [0, 3.81, 0], [0, 0, 5.11]]}, {"site": "O", "mean": -2.2, "tensor": [[-0.86, 0, 0], [0, -3.28, -1.32], [0, -1.29, -2.45]]}]}, "structure": {"origin_choice": 2, "cell": {"a": 6.78, "c": 6.118}, "sites": [["Sc", "4a", 0, 0.75, 0.125], ["V", "4b", 0, 0.25, 0.375], ["O", "16h", 0, 0.0571, 0.197]], "relaxed_in": "r²SCAN", "starting_structure": "a measured one from the Crystallography Open Database"}, "ground_state": {"method": "r²SCAN", "program": "dft", "energy_above_hull_meV_per_atom": 0, "magnetic_order": "none"}, "run_times": {"this_property": ["HSE06 single point (12 atoms, 3×3×3 k-mesh): 12 s on 16 vCPUs (AMD EPYC).", "HSE06 DFPT permittivity and Born charges with their ground state (12 atoms, 3×3×3 k-mesh): 81 s on 16 vCPUs (AMD EPYC).", "Together these used 25 vCPU-minutes."]}}